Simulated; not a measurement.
{"formula": "Ag2ZnAl2", "space_group": "C2/c", "property": "orbital make-up of the electronic states", "method": {"name": "r²SCAN, with Löwdin's projections of the states", "program": "our DFT code", "known_error": "In our tests on 61 crystals, our DFT code and VASP agreed within 0.05 eV on a centre and 1 point on a share nine times in ten, but another choice of orbitals often changes a share by 10 to 60% of itself, and typically moves a centre by 0.1 eV, or by 0.3 for an early metal's d and 0.7 for a metal's p."}, "notes": ["Our DFT code projects the states on free atoms' orbitals, made orthogonal by Löwdin's method, and our own script averages over energy, so counts and shares are approximate.", "A shell's centre is the mean energy of the middle 80% of its filled states, over all its element's atoms, and its marks are the means around their 10% and 90% points. Its count includes its share of the bonds, so a formally empty shell has one too.", "In our tests against measurement (in arXiv:1505.05245 and arXiv:2007.11150), r²SCAN put the d states of Zn and Cd 1.6 to 3.2 eV too high.", "Energies are from the Fermi level, and states are counted down to −12 eV, or −17 for Zn 3d and Al 3p. A shell may have gaps between its marks, so its centre is a mean and needn't be a level. Weight in a distant band can pull a mark far out, and the centre too.", "Densities of states are of both spins, and are converged to about 5%, except beside narrow peaks and in dips. Those at the Fermi level are averaged over about 0.1 eV, so beside a steep edge they take in its tail."], "caution": "Some of these results are doubtful; see the notes after them.", "values": {"filled_shells": {"Ag 4d": {"electrons_per_atom": 9.8, "centre_eV": -5.91, "lower_mark_eV": -7.1, "upper_mark_eV": -4.6}, "Zn 3d": {"electrons_per_atom": 10.0, "centre_eV": -8.12, "lower_mark_eV": -8.4, "upper_mark_eV": -7.4}, "Al 3p": {"electrons_per_atom": 2.7, "centre_eV": -4.16, "lower_mark_eV": -8.2, "upper_mark_eV": -0.9}}, "states_at_the_fermi_level_per_eV_per_atom": 0.22, "mean_states_per_eV_per_atom_in_ranges_from_the_fermi_level": {"−1.5 to 0 eV": 0.26, "−0.3 to 0 eV": 0.24, "0 to 0.3 eV": 0.2, "0 to 1.5 eV": 0.29}, "shares_at_the_fermi_level_percent": {"Al 3p": 47, "Ag 4d": 8, "Zn 3d": 1, "the rest": 45}, "states_at_the_fermi_level_per_eV_per_atom_of_its_element": {"Ag 4d": 0.046, "Zn 3d": 0.008, "Al 3p": 0.26}}, "structure": {"cell": {"a": 9.961, "b": 4.834, "c": 7.305, "beta": 114.58}, "sites": [["Ag", "8f", 0.1909, 0.1614, 0.1444], ["Zn", "4e", 0, 0.8263, 0.25], ["Al", "8f", 0.1024, 0.338, 0.45]], "relaxed_in": "r²SCAN", "starting_structure": "a calculated one from the Alexandria database"}, "ground_state": {"method": "r²SCAN", "program": "our DFT code", "energy_above_hull_meV_per_atom": 40, "magnetic_order": "none"}, "notes_on_the_results": {"notes": ["Within 1.5 eV of the Fermi level the density of states, per eV and atom and averaged over about 0.1 eV, is highest (0.42) at the upper end of that range. Within 1.5 eV of the Fermi level it is lowest (0.19) at +0.30 eV.", "The rest of the states lies in shells that aren't named, such as most elements' outer s, or in no orbital, as between the atoms. At the Fermi level it is so large that the named shells are a poor description. Most metals' empty p shells aren't projected on, so their neighbours' counts and shares take in part of that weight."]}, "run_times": {"this_property": ["Our DFT code, r²SCAN single point with density of states (10 atoms, 384 k-points, 2,560-point k-mesh for the density of states): 41 s on 16 vCPUs (AMD EPYC)."]}}